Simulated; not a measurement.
{"material": "amorphous Ge₅₀Ta₅₀ oxide", "nominal_atomic_percent": {"Ge": 15.38, "O": 69.23, "Ta": 15.38}, "how_its_cells_were_made": "The learned potential PET-MAD-S 1.6 cooled 6 melts of about 104 atoms (starting temperature 3900 to 4300 K) at 85 to 94 K/ps, with its pressure corrected to DFT's, to 45% of their starting temperature, and then to 300 K in a few ps. VASP, in r²SCAN+rVV10 without spin, then relaxed each glass's atoms and volume at 0 K. Springs kept the hot anions from pairing. So fast a quench leaves more disorder than a real glass has, and the composition may really crystallise or unmix.", "cell": "Number 4 of 6. One cell's values scatter about the glass's.", "atoms_in_the_cell": {"Ge": 16, "O": 72, "Ta": 16}, "structure": {"method": "A learned potential's quench, last relaxed in r²SCAN+rVV10 by our DFT code.", "cubic_cell_side_angstrom": 11.56, "positions_angstrom": {"Ge": [[5.85, 5.82, 4.96], [9.41, 8.43, 9.79], [7.9, 6.74, 0.55], [2.12, 10.49, 4.31], [6.3, 0.46, 11.12], [4.26, 10.92, 9.13], [7.74, 4.74, 2.76], [8.48, 2.14, 1.3], [9.43, 7.11, 7.0], [6.92, 9.6, 1.4], [9.21, 9.43, 3.38], [6.27, 8.98, 4.34], [5.15, 5.29, 11.45], [1.29, 7.28, 8.17], [1.57, 4.54, 9.48], [5.73, 4.17, 8.85]], "O": [[8.16, 8.24, 6.72], [4.04, 2.0, 5.66], [5.6, 0.93, 1.18], [2.11, 3.91, 5.11], [2.0, 2.17, 7.24], [5.11, 3.83, 10.44], [2.32, 11.33, 9.24], [9.2, 7.29, 11.08], [3.78, 11.07, 4.34], [5.74, 8.26, 7.74], [0.83, 7.17, 6.53], [2.32, 4.22, 11.02], [9.55, 1.69, 8.98], [8.59, 9.96, 1.82], [7.97, 0.91, 0.23], [10.92, 0.98, 5.48], [6.97, 1.12, 9.56], [1.04, 11.45, 3.3], [10.89, 9.3, 6.0], [11.51, 2.6, 3.38], [8.66, 11.09, 7.22], [7.91, 8.47, 4.04], [7.92, 9.12, 9.28], [7.36, 3.43, 1.65], [0.03, 11.33, 8.01], [9.26, 5.44, 7.48], [5.91, 10.75, 8.41], [3.06, 11.21, 1.85], [3.04, 7.14, 8.01], [2.53, 4.51, 8.04], [1.79, 1.85, 0.76], [8.67, 5.97, 1.9], [1.58, 4.34, 2.3], [4.04, 9.23, 9.58], [8.74, 2.69, 6.52], [8.99, 1.56, 2.87], [6.19, 5.32, 3.3], [9.87, 2.8, 0.35], [6.45, 10.28, 11.45], [8.85, 4.2, 3.96], [1.54, 11.0, 5.88], [6.88, 5.55, 11.35], [5.4, 7.53, 4.81], [0.12, 0.65, 10.67], [6.52, 1.21, 6.76], [10.29, 7.76, 8.41], [9.59, 10.88, 4.34], [3.8, 11.45, 7.32], [5.82, 0.9, 4.03], [0.82, 6.12, 9.4], [10.02, 6.82, 5.38], [10.43, 9.75, 10.28], [0.21, 3.41, 9.54], [10.93, 4.23, 5.53], [1.72, 8.81, 4.28], [7.36, 3.57, 8.59], [1.14, 8.85, 8.95], [5.83, 9.88, 2.82], [5.6, 5.85, 8.52], [1.33, 10.17, 0.05], [0.57, 6.15, 3.89], [4.82, 3.15, 7.79], [3.66, 2.31, 2.53], [7.27, 5.32, 5.83], [4.61, 0.47, 10.42], [10.99, 0.31, 1.68], [6.74, 7.89, 1.13], [6.18, 10.14, 5.69], [4.48, 4.98, 5.69], [4.38, 6.71, 10.76], [4.29, 4.71, 1.28], [10.68, 8.55, 3.32]], "Ta": [[0.13, 7.74, 4.79], [4.51, 0.68, 2.61], [4.55, 7.47, 8.99], [0.63, 4.26, 4.14], [0.6, 10.36, 9.88], [10.68, 2.16, 10.34], [10.35, 11.0, 6.39], [7.09, 9.56, 7.62], [2.76, 3.54, 1.22], [1.29, 0.12, 1.23], [10.65, 0.95, 3.49], [1.89, 0.4, 7.43], [7.8, 1.83, 8.08], [3.44, 3.62, 6.57], [9.02, 4.39, 5.88], [5.16, 0.49, 5.75]]}}, "density": {"method": "The volume that VASP's r²SCAN+rVV10 gave after the learned potential's quench.", "known_error": "It was 4% from the measured density (root mean square) in 45 oxide glasses and dense films.", "g_per_cm3": 5.6}, "thermal_conductivity": {"method": "Calculated by the harmonic theory of Allen and Feldman, in r²SCAN+rVV10 without spin, by our plane-wave PAW DFT code. That relaxed the cell's atoms again at its volume, to 0.003 eV/Å, and found its force constants by perturbation theory, at 500 eV and Γ. They were interpolated to 4×4×4 wavevectors, with the long-ranged forces of the Born charges. A mode's diffusivity sums its couplings to the others by the heat flux, and we gave that sum's delta function a Gaussian's standard deviation of 1 meV, which is four spacings of the lower half of the modes. The modes have Bose–Einstein statistics, and the structure is frozen at every temperature. Anharmonicity, the long free paths of sound waves, any electrons' heat and a film's interfaces are left out.", "known_error": "It usually reads low, and it failed its check on films. For about 55 bulk oxide glasses at room temperature, it gave a median 0.8 of the measured value, and 0.65 to 1.1 for eight in ten. About a quarter of those were measured as diffusivities, which we multiplied by our own heat capacities. For 19 oxide and nitride films the median was 0.8 too, but that range was 0.5 to 1.6, and it predicted the changes between one laboratory's films no better than assuming none. In–Zn and In–Ga–Zn oxides read 0.45 to 0.75, and no oxide of Hf or Zr could be checked. Other temperatures are nearly unchecked, and the cold values can be much lower still, as Si₃N₄'s was at 100 K.", "cautions": ["Some of these results are doubtful; see the notes after them."], "at_300_k_w_per_m_k": 0.595, "along_x_y_and_z_at_300_k_w_per_m_k": [0.571, 0.619, 0.594], "by_temperature_w_per_m_k": {"100 K": 0.351, "150 K": 0.449, "200 K": 0.514, "250 K": 0.56, "300 K": 0.595, "400 K": 0.641, "500 K": 0.669, "600 K": 0.687}, "notes_on_the_results": {"cautions": ["In this cell, some interpolated modes away from Γ are imaginary, and are left out."]}}, "dielectric_response": {"method": "Perturbation theory in r²SCAN+rVV10 by our DFT code, on a shifted 2×2×2 mesh, with the ions' part from the harmonic modes at Γ. One soft mode can dominate that part in a cell.", "known_error": "These weren't themselves checked against measurements. In 356 oxide cells both constants were a median 2% above those of a method in VASP, whose static constant erred by about 25% against measured oxides. That one was 1.6 to 1.8 times too high for five of nine films with much La or Zr, and only 0.4 to 0.6 of the four highest measured constants, those of Nb₂O₅, SrTa₂O₆, LaLuO₃ and a bismuth borate.", "electronic_dielectric_constant": 3.42, "static_dielectric_constant": 11.7, "mean_born_charges_e": {"Ge": 3.74, "O": -2.12, "Ta": 5.79}}, "run_times": ["r²SCAN+rVV10 relaxation, perturbation theory with a field and Allen–Feldman sums in our DFT code (104 atoms): 721 s on 16 vCPUs (AMD EPYC)."]}